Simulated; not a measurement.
{"formula": "NiIr4", "space_group": "R-3m", "property": "Mössbauer parameters", "of": {"nucleus": "193Ir"}, "method": {"name": "r²SCAN", "program": "dft", "known_error": "These runs use the DFT code's usual PAW data, as the ground state did."}, "notes": ["The hyperfine field rests on the calculated magnetic order, leaves out its orbital and dipolar parts, which can be as large, and isn't given as a value. It has hardly been tested at this nucleus, and may be several times off.", "Spin–orbit coupling is left out, which can move the gradients at and beside Ir. In our tests it moved some heavy elements' by next to nothing, and Bi's in Bi₂Se₃ by over half.", "The gradients are those of the magnetic state, whose order, uneven filling of the orbitals or slight distortion can give a site a gradient or an asymmetry that the structure's symmetry forbids.", "The line was fitted to shifts from −2.26 to +0.26 mm/s, so one outside that range may be further off.", "The remaining notes are on the crystal's structure and ground state.", "Another structure of this formula, one from Alexandria in space group I4/m, lies 12 meV per atom below the crystal.", "r²SCAN can give a metal moments that are too large, or that the real one lacks, and can choose the wrong order."], "caution": "Some of these results are doubtful; see the notes after them.", "structure": {"cell": {"a": 2.699, "c": 32.373}, "sites": [["Ni", "3a", 0, 0, 0], ["Ir", "6c", 0, 0, 0.201], ["Ir", "6c", 0, 0, 0.3969]], "relaxed_in": "r²SCAN", "starting_structure": "a calculated one from the Alexandria database"}, "values": {"sites": {"Ir1": {"isomer_shift_mm_per_s": 0.11, "quadrupole_splitting_mm_per_s": 0.29, "Vzz_1e21_V_per_m2": 1.86, "asymmetry": 0, "Vzz_axis": "along c", "contact_hyperfine_field_T": null}, "Ir2": {"isomer_shift_mm_per_s": 0.33, "quadrupole_splitting_mm_per_s": 0.21, "Vzz_1e21_V_per_m2": 1.39, "asymmetry": 0, "Vzz_axis": "along c", "contact_hyperfine_field_T": null}}, "mean_isomer_shift_mm_per_s": 0.22}, "ground_state": {"method": "r²SCAN", "program": "dft", "energy_above_hull_meV_per_atom": 28, "magnetic_order": "ferromagnetic", "kind_of_order_is_decided_in_this_method": false}, "notes_on_the_results": {"notes": ["The parameters are for atoms at rest. Velocities are for the γ ray of 73 keV. The splitting has the sign of eQVzz, for the ground level's tabulated quadrupole moment Q of +751 mb (Stone, IAEA, INDC(NDS)-0833, 2021). A site's number counts its element's sites in the structure's order.", "At Ir1, a coarser mesh of k-points changes the quadrupole splitting by 0.02 mm/s.", "At Ir1 the calculation gives a contact hyperfine field of −5.6 T, counted as positive along the crystal's net spin moment.", "At Ir2 the calculation gives a contact hyperfine field of −16.0 T, counted as positive along the crystal's net spin moment.", "By Löwdin's projections in the DFT code, Ir1's d orbitals hold 7.86 electrons, and dxy + dx²−y² − (dxz + dyz)/2 − dz² is +0.01, with z along the axis of Vzz; Ir2's d orbitals hold 7.91 electrons, and dxy + dx²−y² − (dxz + dyz)/2 − dz² is −0.10, with z along the axis of Vzz. These counts move charge from anions to cations, so they compare only between sites with like neighbours, and to about 0.03 electron. A positive imbalance makes Vzz more positive, but uneven p orbitals, which aren't counted, often outweigh it.", "The isomer shift is against Ir metal, from the density at the nucleus by a straight line that is fitted to the measured shifts of 7 sites. So few sites make the known error itself unsure, and five of them are complex ions, which we calculated in salts of our own choice.", "The remaining notes are on the crystal's structure and ground state.", "The magnetic order is undecided, since the lowest states are too close to rank with confidence."]}, "run_times": {"this_property": ["r²SCAN single point with electric field gradients (5 atoms, 6,534 k-points, spin-polarised): 87 s on 16 vCPUs (Intel Xeon).", "r²SCAN single point with electric field gradients on a coarser k-mesh as a check, 2 runs (5 atoms, 3,125 k-points, spin-polarised): 67 s to 3.5 min each on 4 vCPUs (Intel Xeon).", "r²SCAN search for the lowest filling of the orbitals with electric field gradients on a coarser k-mesh as a check (5 atoms, 3,125 k-points, spin-polarised): 7.2 min on 4 vCPUs (Intel Xeon).", "r²SCAN single point (5 atoms, 1,568 k-points, spin-polarised): 60 s on 4 vCPUs (AMD EPYC).", "Together these used 74 vCPU-minutes."]}}